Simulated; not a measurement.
{"formula": "CaHfGe2O7", "space_group": "C2", "property": "large polarons", "method": {"name": "r²SCAN, by Fröhlich's model and Feynman's solution of it, from the band masses, the Born charges and the vibrations at Γ", "program": "dft", "known_error": "In our tests on six simple semiconductors and halides, the electrons' coupling lay within 20% of the value that follows from measurements in five (listed by Devreese, arXiv:cond-mat/0004497) and was half of it in CuCl (whose measured phonon we took from memory), and holes, edges of d or f bands and compounds of Pb, Bi or Po weren't tested."}, "notes": ["Spin–orbit coupling is left out. Where an edge is made of the levels of Hf, other than s levels, it can change that carrier's mass severalfold, and the other values change with the mass.", "Masses are in electron masses, at the polar phonons' energy from each band edge, and α is the Fröhlich coupling. The model leaves out short-range forces, which can trap a carrier whatever its α.", "Here k is in the reciprocal vectors of the cell that is given.", "The remaining notes are on the crystal's structure and ground state.", "The gap in r²SCAN is typically 20 to 30% too narrow, by our tests."], "caution": "Some of these results are doubtful; see the notes after them.", "structure": {"cell": {"a": 6.995, "b": 8.765, "c": 4.871, "beta": 101.55}, "sites": [["Ca", "2a", 0, 0, 0], ["Hf", "2a", 0, 0.6055, 0], ["Ge", "4c", 0.2196, 0.2814, 0.42], ["O", "2b", 0, 0.2098, 0.5], ["O", "4c", 0.1109, 0.7907, 0.2673], ["O", "4c", 0.1874, 0.4514, 0.2303], ["O", "4c", 0.2299, 0.6336, 0.7959]], "relaxed_in": "r²SCAN", "starting_structure": "a calculated one from the Open Quantum Materials Database"}, "values": {"electron_frohlich_coupling": 2.81, "electron_polaron_binding_meV": 147, "electron_polaron_mass_m_e": 0.84, "hole_frohlich_coupling": 6.84, "hole_polaron_binding_meV": null, "hole_polaron_mass_m_e": null, "mean_longitudinal_polar_phonon_meV": 50}, "ground_state": {"method": "r²SCAN", "program": "dft", "energy_above_hull_meV_per_atom": 0, "magnetic_order": "none"}, "notes_on_the_results": {"notes": ["ε∞ is 3.36 and ε₀ is 16.6, and 1/ε∞ − 1/ε₀, as a mean over directions, is 0.229. The longitudinal polar modes that screen most lie between 8 and 112 meV. One mean stands for them only roughly.", "Electrons, at Γ: the conductivity mass is 0.47, and α uses ⟨√m⟩² = 0.46. Summed over the polar modes, α is 2.81, and with a mean phonon of 50 meV the length √(ħ/2mω) is 12.8 Å. The polaron is bound by 147 meV, and its mass is 0.84.", "Holes, at Γ: the conductivity mass is 2.6, and α uses ⟨√m⟩² = 3.1. Summed over the polar modes, α is 6.84, and with a mean phonon of 53 meV the length √(ħ/2mω) is 4.8 Å. The polaron is bound by 414 meV, and its mass is 72. With the band's anisotropy, the coupling adds to the polaron's mass, to first order, as α = 10.54 would in a round band. By direction and band, the masses run from about 0.81 to 9.2 or more, so one mass stands for them only roughly. The polaron's binding and mass count as no value, since so strongly coupled a carrier may well trap itself and hop, which a large polaron's model doesn't describe. Another valley at the zone-boundary point k = (0, 0, 0.5), 0.07 eV further from the gap, is left out.", "Each band within 0.12 eV of an edge is calculated out to 0.4 Å⁻¹ from it, and interpolated smoothly between the calculated directions. The conductivity mass is from the carriers' mean squared speed in those bands, by Boltzmann's weights. Their kT is set to two fifths of the phonons' energy, so that a parabolic band's current would be carried at that energy.", "For the coupling and the range of masses, a band is taken as a parabola in each direction, which understates α and the polaron's mass where it flattens further out. Where it doesn't reach the phonons' energy, the parabola is fitted where it comes nearest to that, and is rough. In the coupling, a split-off band counts by its Boltzmann factor at 300 K, or is left out if it's over 0.04 eV away and flat in some direction. A polaron's mass is the conductivity mass times the factor that Feynman's whole solution gives for the ellipsoid that best fits its band.", "The stiffness against its softest strain is too small, or too uncertain, to tell whether the structure is mechanically stable."]}, "run_times": {"this_property": ["r²SCAN DFPT Γ-point phonons, permittivity and Born charges with their ground state (11 atoms, 75 k-points, further k-points of its own for the field's response): 30 s on 16 vCPUs (AMD EPYC).", "r²SCAN single point with band energies, 4 runs (11 atoms, 75 k-points): from 9 s (bands at 6 k-points) to 24 s (bands at 105 k-points) on 4 vCPUs (AMD EPYC), summing to 54 s.", "Together these used 12 vCPU-minutes."]}}